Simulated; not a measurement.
{"formula": "CoSnO3", "space_group": "R3c", "property": "relaxed structure and formation energy", "method": {"name": "r²SCAN+U (U = 2.3 eV on Co)", "program": "dft", "known_error": "On oxides and halides with a U in our tests, it missed measured formation enthalpies by 0.03 eV per atom and volumes by 1% on average. Its competing phases and elements may have used any of our builds. Put on one zero, their energies agreed within 0.13 meV per atom in nine of ten, but about one magnetic run in fifty ended in another state."}, "notes": ["A learned potential took the relaxation's first steps, and DFT finished it. No distortion of lower symmetry was looked for, except any that an order of spins or orbitals brings, so the crystal may be unstable against one.", "The values with spin–orbit coupling rest on a further run, with no atom moved and the spins started along c. All the others leave it out.", "The hull is built from a list of measured and predicted phases of these elements, in the same method. Most of those were relaxed by a learned potential and then loosely by DFT, which in a few left the potential's cell as it was.", "The energies of the metals with a U, and of O₂, F₂ and Cl₂, each have a shift that is fitted to measured formation enthalpies.", "The formation energy is relative to Co's fitted energy, grey Sn and O₂'s fitted energy.", "In our tests on oxides, the gap in r²SCAN with a U missed measured ones by 0.5 eV on average, and was about as often too wide as too narrow.", "r²SCAN+U can choose the wrong magnetic order, or give one to a crystal that really has none."], "caution": "Some of these results are doubtful; see the notes after them.", "values": {"formation_energy_eV_per_atom": -1.663, "energy_above_hull_meV_per_atom": 11, "band_gap_eV": 1.56, "gap_is_direct": false, "least_direct_gap_eV": 1.65, "density_g_per_cm3": 6.64, "volume_Å3_per_atom": 11.28, "magnetic_order": "antiferromagnetic", "kind_of_order_is_decided_in_this_method": true, "net_moment_μB_per_formula_unit": 0.0, "formation_energy_with_spin_orbit_eV_per_atom": -1.658, "band_gap_with_spin_orbit_eV": 1.54, "dimensions_of_bonding": 3, "is_polar": true, "nearest_neighbours_Å": {"Co–O": 2.04, "Sn–O": 2.04}, "neighbours": {"Co": "6 O (3 at 2.04 and 3 at 2.24 Å) [CoO₆ octahedron, angles 76 to 107°]", "Sn": "6 O (3 at 2.04 and 3 at 2.12 Å) [SnO₆ octahedron, angles 81 to 101°]", "O": "2 Sn at 2.04 and 2.12 Å and 2 Co at 2.04 and 2.24 Å"}, "shortest_distances_of_other_pairs_Å": {"Co–Sn": 2.98, "Co–Co": 3.84, "Sn–Sn": 3.84}, "lowest_mixture_of_other_formulas": [{"formula": "SnO2", "space_group": "P4_2/mnm", "share_of_atoms": 0.6, "formation_energy_eV_per_atom": -1.968, "structure_is_from": "the Materials Project"}, {"formula": "CoO", "space_group": "P6_3mc", "share_of_atoms": 0.4, "formation_energy_eV_per_atom": -1.233, "structure_is_from": "the Materials Project"}], "energy_above_that_mixture_meV_per_atom": 11}, "structure": {"cell": {"a": 5.285, "c": 13.996}, "sites": [["Co", "6a", 0, 0, 0], ["Sn", "6a", 0, 0, 0.2128], ["O", "18b", 0.0382, 0.3601, 0.2796]], "relaxed_in": "r²SCAN+U (U = 2.3 eV on Co)", "before_relaxation": {"source": "a calculated one from the Alexandria database", "space_group": "R3c", "cell": {"a": 5.336, "c": 14.19}, "sites": [["Co", "6a", 0, 0, 0], ["Sn", "6a", 0, 0, 0.2113], ["O", "18b", 0.0359, 0.3629, 0.2766]]}}, "notes_on_the_results": {"notes": ["Through its 6 O, Co shares a face with 1 Sn, edges with 3 Sn, and corners with 6 Co (Co–O–Co 127°) and 3 Sn. Through its 6 O, Sn shares a face with 1 Co, edges with 3 Co, and corners with 3 Co and 6 Sn (Sn–O–Sn 135°).", "The CoO in the mixture lies 4 meV per atom below its usual form, which is in space group Fm-3m (COD 1533087).", "Another structure of this formula, one from the Materials Project in space group R-3, lies 17 meV per atom above the crystal.", "Occupations of the d shells' natural orbitals, out of 1 for each spin, with U = 2.3 eV on Co: Co, majority 1.00 × 3, 0.99 × 2 and minority 0.99 × 2, 0.11 × 2, 0.04.", "The electrons with a U may settle in several states, and this is the lowest that a search found in this cell.", "The band gap is indirect, from a point near k = (0, 0, 0.66) to Γ. At their nearest, the two edges' k-points lie 0.29 Å⁻¹ apart. The least direct gap lies at Γ. Here k is in the reciprocal axes of the conventional cell."]}, "run_times": {"relaxation_and_ground_state": ["The learned potential PET-OMat, first guess at the structure, which DFT may not use (10 atoms): 8 s on 4 vCPUs (Intel Xeon).", "r²SCAN+U single point, 15 runs: from 7 s (10 atoms, 108 k-points, light settings) to 25 s (10 atoms, 7×7×7 k-mesh, spin-polarised) on 4 vCPUs (AMD EPYC), summing to 3.3 min.", "r²SCAN+U single point (20 atoms, 64 k-points, spin-polarised, light settings): 17 s on 16 vCPUs (AMD EPYC).", "r²SCAN+U search for the lowest filling of the orbitals, 2 runs (10 atoms, spin-polarised, light settings): 9 s (3×3×3 k-mesh) and 28 s (25 k-points) on 4 vCPUs (AMD EPYC).", "r²SCAN+U relaxation (10 atoms, 108 k-points, spin-polarised, 5 steps): 17 s on 4 vCPUs (AMD EPYC).", "r²SCAN+U single point with band energies, 2 runs (10 atoms, 7×7×7 k-mesh, spin-polarised): 10 s (bands at 10 k-points) and 17 s (bands at 91 k-points) on 16 vCPUs (AMD EPYC).", "r²SCAN+U single point with band energies, 2 runs (10 atoms, spin-polarised): 11 s (4×4×4 k-mesh, bands at 11 k-points) and 17 s (7×7×7 k-mesh, bands at 7 k-points) on 4 vCPUs (AMD EPYC).", "r²SCAN+U+SOC single point with band energies (10 atoms, 4×4×4 k-mesh, bands at 11 k-points): 79 s on 4 vCPUs (AMD EPYC).", "Together these used 36 vCPU-minutes."]}}